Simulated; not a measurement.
{"formula": "La3YNi8", "space_group": "R3m", "property": "optical response and colour of a metal", "method": {"name": "r²SCAN", "program": "dft", "known_error": "In our tests on 21 metals, its reflectance near 633 nm missed the measured one by 4 percentage points in the median, but by 19 to 28 in copper, TiN and AuAl₂, and in an earlier test by 38 in VN."}, "notes": ["The spectrum is that of independent particles, without local fields or spin–orbit coupling. The free electrons' damping isn't calculated, but taken as 0.1 eV. The transitions between bands are smeared by 0.1 eV, and their lifetimes, which would smooth peaks and dips, are left out.", "A reflectance is a flat surface's at normal incidence, and the colour is that of its mirror reflection in daylight. They and ε are means over polarisations. The film is free-standing and has that mean ε, and the sunlight is AM1.5G. The sphere is far smaller than the wavelength, and a value for a range is a mean over photon energy. The dip is the lowest clear local minimum from 390 to 750 nm, and its place is only rough.", "r²SCAN misplaces the f levels of La, so the transitions from or to them are unreliable.", "The lowest plasmon is taken as the first energy at which ε₁ rises through zero with an ε₂ under 2, or under 5 if that zero is sharp. The strongest peak of energy loss can lie far higher. Over 8 eV ε₁ often grazes zero, so the plasmon can be many eV wide, and another zero could have counted. Its energy hasn't been tested against measurement."], "values": {"unscreened_plasma_energy_of_free_electrons_eV": 3.04, "least_unscreened_plasma_energy_over_polarisations_eV": 2.95, "polarisation_of_plasmon_and_onset": "none, as they are those of the mean ε", "lowest_plasmon_eV": 12.87, "interband_onset_eV": null, "reflectance_percent": {"450 nm": 57, "550 nm": 57, "633 nm": 55, "650 nm": 55}, "permittivity_at_633_nm": {"ε1": 3.0, "ε2": 25}, "dip_in_reflectance": {"wavelength_nm": 690, "reflectance_percent": 54}, "interband_ε2": {"0.5 eV": 59, "0.75 eV": 70, "1 eV": 61, "1.25 eV": 45, "1.5 eV": 29, "2 eV": 24, "3 eV": 19, "5 eV": 7.8}, "colour_CIELAB": {"L*": 80, "a*": -2, "b*": -1, "C*": 2}, "sunlight_absorbed_by_an_opaque_piece_percent": 39, "daylight_through_a_10_nm_film_percent": 17, "width_of_hyperbolic_range_eV": 0.0, "absorption_of_a_small_sphere_in_water_um2_per_um3": {"400 to 700 nm": 12, "700 to 1350 nm": 4.3}, "mean_interband_ε2_from_800_to_2500_nm": 54}, "structure": {"cell": {"a": 5.135, "c": 25.187}, "sites": [["La", "3a", 0, 0, 0], ["La", "3a", 0, 0, 0.1253], ["La", "3a", 0, 0, 0.5005], ["Y", "3a", 0, 0, 0.6249], ["Ni", "3a", 0, 0, 0.3121], ["Ni", "3a", 0, 0, 0.8128], ["Ni", "9b", 0.1662, 0.8338, 0.8977], ["Ni", "9b", 0.1681, 0.8319, 0.3944]], "relaxed_in": "r²SCAN", "starting_structure": "a calculated one from the Alexandria database"}, "ground_state": {"method": "r²SCAN", "program": "dft", "energy_above_hull_meV_per_atom": 26, "magnetic_order": "none"}, "notes_on_the_results": {"notes": ["The free electrons' plasma energy is 3.04 eV (3.1 across c and 3.0 along c). The mean ε₁ first rises through zero at 0.34 eV, but with an ε₂ of 78 that is too damped to count as a plasmon. The lowest zero that is sharp, or has little loss, is the plasmon at 12.87 eV.", "Up to 8 eV, the mean ε₂ of the transitions between bands has a local peak of 70 at 0.7 eV. It is already over 1 at 0.3 eV, the lowest energy that is looked at, so no onset is given. A clear window, in which it stays under 1 just above the plasmon, is looked for only where the plasmon lies under 5 eV.", "The absorption of a small sphere of it in water has no strong, clear peak between 0.5 and 5 eV, but rises to 65 μm² per μm³ by 5 eV. The sphere's plasmon needs ε₁ near −3.5 and a small ε₂."]}, "run_times": {"this_property": ["r²SCAN single point with independent-particle optics (12 atoms, 338 k-points, 169-point k-mesh for the optics, 237 bands, k·p interpolation between the k-points): 3.3 min on 4 vCPUs (AMD EPYC)."]}}